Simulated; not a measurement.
{"material": "amorphous Sb₄₆Te₅₄", "family": "infrared chalcogenide glasses", "design": {"base": "Te", "second": "Sb", "second_percent": 46, "third": null, "third_percent": 0, "fourth": null, "fourth_percent": 0}, "nominal_atomic_percent": {"Sb": 46.0, "Te": 54.0}, "method": "One cell of this glass, which learned potentials quenched from the melt and DFT then relaxed. One cell's values scatter about the glass's. The melts were cooled under a load, which was chosen to bring six trial glasses near their measured densities. So fast a quench leaves more disorder than a real glass has, and the composition may really crystallise or unmix. VASP then calculated the cells in r²SCAN+rVV10 at one k-point, without spin. A cell counts as relaxed if no force is over 0.15 eV/Å. A learned potential proposes how the ions follow a strain or a field, and directions in which it slides are pinned. That can leave one cell's modulus a fifth too high. The moduli are Voigt's averages, an upper bound. Neighbours are counted within 0.4 Å of the sum of their covalent radii but not across four-membered rings, and their means are over the atoms. The mean bond length averages each kind of bond's median. The formation energy is from the elements' crystals and molecules, whose runs had their own cutoff and k-meshes, with no correction. The electrons' responses are plain r²SCAN's. The spectrum is of independent electrons on a finer mesh, with the empty bands raised by HSE06's shift. Tauc's line is fitted where α is 100,000 to 400,000 per cm. The index is at 1550 nm, from that spectrum alone. The index leaves out the defects' absorption, below the Tauc gap or under 0.25 eV in r²SCAN. A nearly gapless cell's index can be a fifth from the others'.", "check_against_measurements": {"summary": "Against measurements on chalcogenide films and glasses, this method's mean error, and its root-mean-square error in a change, were: density 3% low and 4% (32 cases, and 1 with no value); Young's modulus 14% low and 20% (32 cases); index 7% high and 11% (18 cases); dielectric constant κ 4% high and 24% (8 cases, and 2 with no value); Tauc gap 22% low and 29% (27 cases). Over amorphous materials of all sorts, they were 1% high and 2% for 50 bond lengths, and 1% high and 13% for 53 coordination numbers. Between like materials the Tauc gap did no better than predicting no change. There were too few cases to judge dielectric constant κ. No formation energy or thermal conductivity was compared.", "properties": {"density": {"bar": "met", "least_change_taken_as_resolved": "10%"}, "Young's modulus": {"bar": "missed, with an error in a change of 20%, against a bar of 13% and 44% for predicting no change", "least_change_taken_as_resolved": "22%"}, "refractive index": {"bar": "missed, with an error in a change of 11%, against a bar of 3.5% and 22% for predicting no change", "least_change_taken_as_resolved": "13%"}, "mean bond length": {"bar": "missed, with an error in a change of 2.7% among films, against a bar of 2% and 22% for predicting no change", "least_change_taken_as_resolved": "4%"}, "mean coordination number": {"bar": "missed, with an error in a change of 13% (15% among films), against a bar of 10% and 69% for predicting no change", "least_change_taken_as_resolved": "17%"}}, "failed": {"Tauc gap, between like materials": "an error in a change of 29%, against a bar of 9% and 24% for predicting no change"}}, "atoms_in_the_cell": {"Sb": 46, "Te": 54}, "density_g_per_cm3": 5.916, "youngs_modulus_gpa": 24.011, "mean_coordination": 2.84, "mean_bond_length_angstrom": 2.914, "formation_energy_ev_per_atom": 0.002, "refractive_index": 5.217, "tauc_gap_ev": 0.637, "bulk_modulus_gpa": 19.533, "shear_modulus_gpa": 9.27, "hse06_gap_between_levels_at_gamma_ev": 0.581, "failures": ["It gave no response to a field. Its ε∞ was very uneven or far too large, as a level in the gap can make it, and is left out."], "structure_from_the_learned_potential": {"cubic_cell_side_angstrom": 14.926, "positions_angstrom": {"Sb": [[5.913, 4.476, 3.239], [2.268, 9.372, 8.206], [12.64, 3.232, 13.258], [12.353, 9.973, 14.309], [2.643, 9.292, 13.072], [9.298, 9.188, 11.236], [1.471, 6.886, 0.149], [9.644, 4.166, 5.262], [13.376, 2.32, 3.494], [2.698, 14.765, 10.069], [3.769, 6.747, 11.636], [12.149, 3.548, 9.082], [6.544, 11.137, 3.526], [14.106, 1.51, 8.397], [1.519, 5.133, 4.664], [13.019, 5.982, 3.653], [13.44, 10.455, 4.727], [4.098, 1.411, 13.575], [13.702, 9.274, 10.148], [12.922, 13.936, 0.453], [10.218, 8.172, 5.636], [8.529, 0.771, 9.452], [7.632, 5.22, 10.35], [5.49, 13.208, 14.871], [2.127, 9.229, 3.67], [0.031, 0.094, 4.484], [14.448, 12.655, 7.748], [9.291, 12.149, 0.018], [0.377, 2.335, 1.286], [7.943, 13.123, 10.655], [11.888, 6.411, 12.622], [4.133, 2.386, 7.373], [5.02, 9.022, 0.006], [1.546, 11.339, 0.034], [7.421, 1.648, 1.065], [5.213, 1.394, 9.919], [10.29, 1.901, 0.36], [3.756, 11.949, 6.462], [2.353, 4.262, 8.699], [10.862, 1.896, 11.071], [3.573, 3.566, 1.825], [6.541, 0.18, 6.822], [4.107, 11.183, 11.411], [9.105, 6.643, 1.851], [10.515, 14.453, 7.699], [7.51, 10.483, 7.26]], "Te": [[1.203, 11.715, 5.024], [10.334, 14.498, 13.55], [10.767, 4.334, 2.486], [4.253, 0.775, 1.435], [11.181, 11.172, 11.989], [8.014, 6.697, 4.528], [2.957, 13.741, 13.183], [7.776, 13.592, 1.905], [9.359, 4.01, 12.279], [1.111, 11.311, 9.996], [6.918, 4.552, 0.586], [14.46, 1.181, 13.71], [5.253, 3.945, 11.288], [2.484, 4.877, 13.406], [11.31, 0.535, 2.651], [14.171, 8.159, 12.852], [6.784, 0.594, 13.172], [3.371, 6.285, 6.473], [12.531, 10.279, 7.432], [8.447, 3.669, 8.07], [9.777, 8.115, 13.894], [13.952, 4.702, 11.167], [11.496, 8.224, 2.769], [1.138, 2.164, 10.535], [0.597, 14.092, 1.857], [11.88, 5.766, 6.35], [11.535, 1.944, 6.452], [5.694, 13.118, 8.822], [4.803, 9.081, 9.489], [2.602, 2.534, 4.286], [5.063, 9.492, 5.429], [7.747, 9.471, 1.557], [9.65, 11.621, 8.964], [8.772, 14.156, 5.46], [6.408, 10.913, 13.195], [0.03, 7.932, 5.235], [14.194, 12.132, 13.363], [0.045, 9.577, 1.691], [0.091, 4.157, 7.001], [6.26, 7.204, 12.857], [7.335, 2.195, 4.082], [0.649, 7.333, 9.358], [3.374, 6.728, 2.286], [14.198, 5.138, 0.724], [8.31, 7.872, 7.89], [4.067, 11.328, 1.86], [4.849, 13.891, 4.731], [1.957, 14.653, 7.328], [12.732, 13.439, 5.299], [11.155, 7.341, 10.048], [9.221, 10.856, 5.006], [5.821, 4.709, 7.035], [13.105, 14.133, 9.875], [11.428, 11.757, 1.81]]}}, "structure_relaxed_by_dft": {"cubic_cell_side_angstrom": 15.192, "positions_angstrom": {"Sb": [[6.075, 4.512, 3.402], [2.382, 9.551, 8.306], [13.182, 3.316, 13.642], [12.683, 10.067, 14.475], [2.719, 9.482, 13.361], [9.633, 9.413, 11.546], [1.333, 6.821, 0.043], [9.914, 4.293, 5.419], [13.571, 2.308, 3.258], [2.52, 14.916, 10.165], [4.024, 6.526, 11.908], [12.386, 3.556, 9.263], [6.682, 11.38, 3.562], [14.337, 1.554, 8.563], [1.366, 5.255, 4.805], [13.125, 6.192, 3.697], [13.597, 10.745, 4.899], [4.136, 1.398, 13.763], [14.04, 9.43, 10.254], [13.088, 14.068, 0.415], [10.255, 8.4, 5.947], [8.889, 0.814, 9.787], [7.929, 5.5, 10.625], [5.499, 13.463, 0.071], [1.994, 9.389, 3.81], [15.042, 0.166, 4.612], [14.659, 12.906, 7.914], [9.389, 12.229, 0.065], [0.524, 1.868, 1.302], [8.135, 13.514, 10.991], [12.168, 6.502, 12.753], [4.196, 2.361, 7.452], [5.18, 9.243, 15.051], [1.64, 11.491, 0.024], [7.529, 1.649, 0.9], [5.063, 1.091, 9.962], [10.427, 1.853, 0.254], [3.858, 12.531, 6.553], [2.498, 4.326, 8.762], [11.103, 1.969, 11.32], [3.722, 3.735, 1.945], [6.736, 0.572, 6.389], [4.112, 11.359, 11.638], [9.303, 6.856, 2.034], [10.71, 14.662, 7.93], [7.384, 10.765, 7.506]], "Te": [[1.153, 11.803, 5.259], [10.599, 14.628, 13.861], [10.9, 4.436, 2.603], [4.223, 0.784, 1.324], [11.611, 11.327, 12.107], [8.19, 6.833, 4.707], [3.069, 13.966, 13.409], [7.976, 13.834, 1.894], [9.63, 4.143, 12.483], [1.125, 11.439, 10.104], [7.005, 4.552, 0.683], [14.85, 1.087, 13.838], [5.531, 4.15, 11.264], [2.579, 4.815, 13.671], [11.426, 0.561, 2.592], [14.475, 8.23, 12.985], [6.895, 0.795, 13.376], [3.392, 6.3, 6.484], [12.729, 10.517, 7.607], [8.484, 3.918, 8.295], [10.163, 8.279, 14.161], [14.238, 4.723, 11.406], [11.55, 8.444, 2.957], [1.205, 2.22, 10.612], [0.544, 14.233, 2.095], [12.154, 5.801, 6.374], [11.697, 1.956, 6.696], [5.924, 13.686, 8.927], [4.881, 9.288, 9.712], [2.397, 2.653, 4.24], [5.132, 9.862, 5.508], [7.949, 9.696, 1.617], [9.654, 11.817, 9.302], [8.998, 14.316, 5.671], [6.501, 11.191, 13.387], [15.051, 8.129, 5.272], [14.558, 12.327, 13.608], [0.098, 9.689, 1.632], [0.109, 4.267, 7.246], [6.351, 7.233, 13.326], [7.612, 2.227, 4.092], [0.782, 7.51, 9.444], [3.125, 6.646, 2.368], [14.34, 5.052, 0.661], [8.244, 8.158, 8.073], [4.198, 11.668, 1.942], [4.998, 14.287, 4.671], [1.902, 14.844, 7.373], [12.915, 13.693, 5.461], [11.398, 7.502, 10.187], [9.252, 11.011, 5.296], [5.954, 4.706, 7.138], [13.382, 14.415, 10.059], [11.655, 11.894, 1.718]]}}, "run_times": ["melt and quench on a learned NEP in LAMMPS, and an anneal on PET-MAD-S 1.6, 6 runs (100 atoms): 1,187 to 1,518 s each on 4 vCPUs (AMD EPYC).", "r²SCAN+rVV10 relaxation in VASP, 6 runs (100 atoms): 780 to 1,981 s each on 16 vCPUs (AMD EPYC, Intel Xeon).", "r²SCAN response to a field in VASP, 2 runs (100 atoms): 5,976 to 6,440 s each on 16 vCPUs (AMD EPYC).", "r²SCAN+rVV10 force constants in VASP, 2 runs (100 atoms): 535 to 867 s each on 16 vCPUs (AMD EPYC).", "r²SCAN+rVV10 elastic constants in VASP, 6 runs (100 atoms): 1,031 to 1,625 s each on 16 vCPUs (AMD EPYC, Intel Xeon).", "HSE06 levels in VASP, 4 runs (100 atoms): 154 to 185 s each on 16 vCPUs (AMD EPYC, Intel Xeon).", "r²SCAN optical spectrum in VASP, 4 runs (100 atoms): 399 to 781 s each on 16 vCPUs (AMD EPYC, Intel Xeon).", "r²SCAN response to a field in VASP, with no result, 2 runs: 60 to 122 s each on 16 vCPUs (AMD EPYC, Intel Xeon)."]}